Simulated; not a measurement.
{"formula": "Tb", "space_group": "P6_3/mmc", "property": "relaxed structure and ground state", "method": {"name": "vdW-DF-cx", "program": "VASP 6.6.1", "in_general": "The crystal is relaxed with density functional theory in VASP, a plane-wave PAW code, using vdW-DF-cx, a nonlocal van der Waals functional, with spin. DFT starts from a learned potential's guess (PET-MAD or PET-OMat) where that lies near the starting structure, and from the starting structure too where the guess goes far. A few collinear magnetic orders are tried wherever a moment survives, and the relaxation keeps the starting symmetry unless such an order lowers it. All this is at 0 K, for perfectly ordered crystals, without zero-point energy, spin–orbit coupling or a Hubbard U. VASP gives the energies, forces and stresses, and our own optimiser moves the atoms and the cell, with the stress corrected for the finite cutoff.", "caveats": ["Holding 4f in the core can leave false steps in formation energy against La and Lu, which keep it in the valence. We haven't measured them in vdW-DF-cx. A frozen 4f shell overstates the lanthanides' contraction. In our r²SCAN tests against measured cells, insulators' volumes were typically 2% too large with Pr or Nd and 1 to 2% too small with Dy to Tm, against 0.5% too large with Y, La or Lu.", "Our PAW files hold the 4f electrons of Tb in the core, as those of a trivalent ion, so its 4f moments and levels are left out unless a method treats that shell by name."]}, "notes": ["Tb is calculated as trivalent, with its 4f electrons held in the core, so their moment and levels are left out.", "Holding 4f in the core can leave false steps in formation energy against La and Lu, which keep it in the valence. We haven't measured them in vdW-DF-cx. A frozen 4f shell overstates the lanthanides' contraction. In our r²SCAN tests against measured cells, insulators' volumes were typically 2% too large with Pr or Nd and 1 to 2% too small with Dy to Tm, against 0.5% too large with Y, La or Lu."], "values": {"volume_Å3_per_atom": 30.47, "density_g_per_cm3": 8.66, "formation_energy_eV_per_atom": 0.0, "band_gap_eV": 0.0, "magnetic_order_without_4f_moments": "none"}, "structure": {"cell": {"a": 3.553, "c": 5.575}, "sites": [["Tb", "2c", "1/3", "2/3", 0.25]], "relaxed_in": "vdW-DF-cx", "starting_structure": "a measured one from the Crystallography Open Database", "before_relaxation": {"space_group": "P6_3/mmc", "cell": {"a": 3.601, "c": 5.694}, "sites": [["Tb", "2c", "1/3", "2/3", 0.25]]}}, "measured": ["Measured at an unlisted temperature: a = 3.601 Å and c = 5.694 Å (Spedding et al., Acta Crystallographica, 1956; COD 9010992). The relaxed volume is 4.7% smaller."], "notes_on_the_results": {"notes": ["Relaxed Tb: space group P6_3/mmc, 2 atoms in the primitive cell, 30.47 Å³ per atom, 8.66 g/cm³", "Neighbours: Tb has 12 Tb (6 at 3.46 and 6 at 3.55 Å) [anticuboctahedron].", "Formation energy: 0.000 eV per atom, from hcp Tb (space group P6_3/mmc).", "Magnetism: no moments. No lower state came from starting with parallel or opposed spins. Tb's 4f moment is left out, since its 4f electrons are held in the core.", "Band gap (vdW-DF-cx): none, so it is a metal. The density of states at the Fermi level, averaged over about 0.1 eV, is 1.79 per eV per atom."]}, "run_times": {"this_calculation": ["VASP, vdW-DF-cx single point, 7 runs (light settings): from 9 s (2 atoms, 847 k-points) to 58 s (4 atoms, 378 k-points, spin-polarised) on 16 vCPUs, summing to 2.9 min.", "The learned potential PET-OMat, finite-difference Hessian to precondition DFT's relaxation, 2 runs (2 atoms): 11 to 16 s each on 4 vCPUs (Intel Xeon).", "VASP, vdW-DF-cx relaxation, 2 runs (2 atoms): 42 s (847 k-points, 4 steps) and 66 s (2,250 k-points, 3 steps) on 16 vCPUs.", "VASP, vdW-DF-cx single point with band energies (2 atoms, 847 k-points, bands at 174 k-points): 26 s on 16 vCPUs (AMD EPYC).", "Together these used 84 vCPU-minutes."]}}